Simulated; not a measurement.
{"formula": "Na6O(AsO4)I", "space_group": "F-43m", "property": "orbital make-up of the electronic states", "method": {"name": "r²SCAN, with Löwdin's projections of the states", "program": "our DFT code", "known_error": "In our tests on 61 crystals, our DFT code and VASP agreed within 0.05 eV on a centre and 1 point on a share nine times in ten, but another choice of orbitals often changes a share by 10 to 60% of itself, and typically moves a centre by 0.1 eV, or by 0.3 for an early metal's d and 0.7 for a metal's p."}, "notes": ["Our DFT code projects the states on free atoms' orbitals, made orthogonal by Löwdin's method, and our own script averages over energy, so counts and shares are approximate.", "A shell's centre is the mean energy of the middle 80% of its filled states, over all its element's atoms, and its marks are the means around their 10% and 90% points. Its count includes its share of the bonds, so a formally empty shell has one too.", "What a shell has below the lowest energy that is counted, as in the 2s bands of N, O and F, is left out, so its count can be short.", "Energies are from the valence-band top, and states are counted down to −12 eV, or −17 for As 4s. A shell may have gaps between its marks, so its centre is a mean and needn't be a level. Weight in a distant band can pull a mark far out, and the centre too.", "The shares of the highest filled and the lowest empty state are means over any states that are degenerate with them. Those within 0.3 eV can differ, since a flatter band nearby can outweigh that state.", "These states are calculated without spin–orbit coupling, which would split I 5p.", "The remaining notes are on the crystal's structure and ground state.", "The gap in r²SCAN is typically 20 to 30% too narrow, by our tests."], "caution": "Some of these results are doubtful; see the notes after them.", "structure": {"cell": {"a": 9.616}, "sites": [["Na", "24f", 0.2344, 0, 0], ["As", "4c", 0.25, 0.25, 0.25], ["O", "4a", 0, 0, 0], ["O", "16e", 0.3521, 0.3521, 0.3521], ["I", "4d", 0.75, 0.75, 0.75]], "relaxed_in": "r²SCAN", "starting_structure": "a calculated one, made by putting other elements into a structure from the Materials Project or the Crystallography Open Database and relaxing it with the learned potential PET-OMat"}, "values": {"filled_shells": {"As 4s": {"electrons_per_atom": 0.5, "centre_eV": -8.81, "lower_mark_eV": -8.8, "upper_mark_eV": -8.8}, "As 4p": {"electrons_per_atom": 1.2, "centre_eV": -5.28, "lower_mark_eV": -5.4, "upper_mark_eV": -4.8}, "O 2p": {"electrons_per_atom": 5.2, "centre_eV": -2.41, "lower_mark_eV": -5.5, "upper_mark_eV": 0.0}, "I 5p": {"electrons_per_atom": 5.6, "centre_eV": -2.22, "lower_mark_eV": -3.1, "upper_mark_eV": -1.8}}, "shares_within_0.3_eV_of_the_valence_band_top_percent": {"O 2p": 90, "I 5p": 2, "the rest": 7}, "shares_within_0.3_eV_of_the_conduction_band_bottom_percent": {"O 2p": 9, "As 4s": 6, "I 5p": 1, "the rest": 84}, "shares_of_the_highest_filled_state_percent": {"O 2p": 91, "I 5p": 3, "the rest": 6}, "shares_of_the_lowest_empty_state_percent": {"O 2p": 7, "As 4s": 6, "the rest": 88}}, "ground_state": {"method": "r²SCAN", "program": "our DFT code", "energy_above_hull_meV_per_atom": 0, "magnetic_order": "none"}, "notes_on_the_results": {"notes": ["The rest of the states lies in shells that aren't named, such as most elements' outer s, or in no orbital, as between the atoms. At the conduction-band bottom it is so large that the named shells are a poor description. Most metals' empty p shells aren't projected on, so their neighbours' counts and shares take in part of that weight."]}, "run_times": {"this_property": ["Our DFT code, r²SCAN single point with density of states (13 atoms, 5×5×5 k-mesh, 10×10×10 k-mesh for the density of states): 11 s on 16 vCPUs (Intel Xeon)."]}}